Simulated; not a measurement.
{"formula": "MnCO3", "space_group": "R-3c", "property": "the elastic constants, and the bulk, shear and Young's moduli, in a hybrid", "method": {"name": "small strains in a hybrid, starting from the crystal as relaxed in PBE0", "program": "dft", "run_in": "PBE0", "as_run": ["The DFT code strained the relaxed crystal in PBE0. Its stresses aren't corrected for its coarse k-mesh, since r²SCAN may not hold this insulator's state."], "by_quantity": ["bulk modulus: PBE0, Hill's mean"], "in_general": "The crystal is strained slightly along each independent direction, in the hybrid that relaxed it and its own magnetic order. Each cell's atoms are relaxed on a coarse k-mesh, and r²SCAN's change of stress on a fine one corrects for that, except in a magnetic or correlated insulator, or where a strain nearly closes r²SCAN's gap. The moduli are Hill's means at 0 K. The DFT code relaxes the crystal and each strained cell's atoms, and gives the stresses. Our own scripts combine them and fit the constants."}, "notes": ["The DFT code strained the relaxed crystal in PBE0. Its stresses aren't corrected for its coarse k-mesh, since r²SCAN may not hold this insulator's state."], "values": {"bulk_modulus_in_GPa": 108, "shear_modulus_in_GPa": 46, "Young's_modulus_in_GPa": 122}, "structure": {"cell": {"a": 4.775, "c": 15.732}, "sites": [["Mn", "6b", 0, 0, 0], ["C", "6a", 0, 0, 0.25], ["O", "18e", 0.268, 0, 0.25]], "relaxed_in": "PBE0", "starting_structure": "a measured one from the Crystallography Open Database"}, "notes_on_the_results": {"notes": ["Elastic constants in GPa (atoms relaxed under strains of about 1%, x along a and y in the plane of a and b): C₁₁ = 212, C₁₂ = 90.3, C₁₃ = 70.7, C₃₃ = 124, C₄₄ = 40.5, C₁₄ = 15.1.", "A polycrystal, by Hill's mean: bulk modulus 108 GPa, shear modulus 46.5 GPa, Young's modulus 122 GPa, Poisson's ratio 0.31."]}, "run_times": {"this_calculation": ["PBE0 relaxation in a fixed cell for the elastic constants, 5 runs (10 atoms, 36 k-points, spin-polarised): from 17 s (1 step) to 3.8 min (6 steps) on 16 vCPUs, summing to 10 min."]}}